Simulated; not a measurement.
{"formula": "LaY2Mg3Ir2Pd", "space_group": "Amm2", "property": "optical response and colour of a metal", "method": {"name": "r²SCAN", "program": "dft", "known_error": "In our tests on 21 metals, its reflectance near 633 nm missed the measured one by 4 percentage points in the median, but by 19 to 28 in copper, TiN and AuAl₂, and in an earlier test by 38 in VN."}, "notes": ["The spectrum is that of independent particles, without local fields or spin–orbit coupling. The free electrons' damping isn't calculated, but taken as 0.1 eV. The transitions between bands are smeared by 0.1 eV, and their lifetimes, which would smooth peaks and dips, are left out.", "A reflectance is a flat surface's at normal incidence, and the colour is that of its mirror reflection in daylight. They and ε are means over polarisations. The film is free-standing and has that mean ε, and the sunlight is AM1.5G. The sphere is far smaller than the wavelength, and a value for a range is a mean over photon energy.", "r²SCAN misplaces the f levels of La, so the transitions from or to them are unreliable.", "The lowest plasmon is taken as the first energy at which ε₁ rises through zero with an ε₂ under 2, or under 5 if that zero is sharp. The strongest peak of energy loss can lie far higher. Over 8 eV ε₁ often grazes zero, so the plasmon can be many eV wide, and another zero could have counted. Its energy hasn't been tested against measurement."], "structure": {"cell": {"a": 4.033, "b": 12.818, "c": 7.462}, "sites": [["La", "2a", 0, 0, 0], ["Y", "4d", 0, 0.2088, 0.3677], ["Mg", "2b", 0.5, 0, 0.3377], ["Mg", "4e", 0.5, 0.1254, 0.6947], ["Ir", "4e", 0.5, 0.1691, 0.074], ["Pd", "2a", 0, 0, 0.5707]], "relaxed_in": "r²SCAN", "starting_structure": "a calculated one from the Open Quantum Materials Database"}, "values": {"unscreened_plasma_energy_of_free_electrons_eV": 2.98, "least_unscreened_plasma_energy_over_polarisations_eV": 2.57, "polarisation_of_plasmon_and_onset": "along a", "lowest_plasmon_eV": 12.14, "interband_onset_eV": null, "reflectance_percent": {"450 nm": 56, "550 nm": 54, "633 nm": 58, "650 nm": 58}, "permittivity_at_633_nm": {"ε1": -3.7, "ε2": 19}, "interband_ε2": {"0.5 eV": 73, "0.75 eV": 56, "1 eV": 41, "1.25 eV": 31, "1.5 eV": 25, "2 eV": 18, "3 eV": 13, "5 eV": 5.8}, "plasmonic_quality_−ε1/ε2_at_633_nm": 0.19, "colour_CIELAB": {"L*": 79, "a*": 2, "b*": -1, "C*": 2}, "sunlight_absorbed_by_an_opaque_piece_percent": 39, "daylight_through_a_10_nm_film_percent": 25, "width_of_hyperbolic_range_eV": 0.0, "absorption_of_a_small_sphere_in_water_um2_per_um3": {"400 to 700 nm": 16, "700 to 1350 nm": 5.1}, "mean_interband_ε2_from_800_to_2500_nm": 43}, "ground_state": {"method": "r²SCAN", "program": "dft", "energy_above_hull_meV_per_atom": 3, "magnetic_order": "none"}, "notes_on_the_results": {"notes": ["The free electrons' plasma energy is 2.98 eV (3.6 along a, 2.6 along b and 2.7 along c). The plasmon is given for light polarised along a, where the crystal conducts best. That polarisation's ε₁ first rises through zero at 1.28 eV, but with an ε₂ of 21 that is too damped to count as a plasmon. The lowest zero that is sharp, or has little loss, is the plasmon at 12.14 eV.", "For light polarised along a, the ε₂ of the transitions between bands is already over 1 at 0.3 eV, the lowest energy that is looked at, so no onset is given. A clear window, in which it stays under 1 just above the plasmon, is looked for only where the plasmon lies under 5 eV.", "At 633 nm, by axis, ε is 0.57 + 22i along a, −5.3 + 20i along b and −6.4 + 16i along c. Depending on the polarisation, it reflects 55% along a, 59% along b and 59% along c, a contrast of 4 points.", "The absorption of a small sphere of it in water has no strong, clear peak between 0.5 and 5 eV, but rises to 91 μm² per μm³ by 5 eV. The sphere's plasmon needs ε₁ near −3.5 and a small ε₂.", "From 1.28 eV to 2.02 eV, ε₁ is negative for one polarisation and positive for another, and that is the widest of several such stretches. But to count as hyperbolic it has to be larger in size than ε₂ in both, and no such range is 0.05 eV wide. Within that stretch it comes nearest at 1.40 eV, where ε is 3.5 + 23i along a, −7.0 + 29i along b and −14 + 27i along c."]}, "run_times": {"this_property": ["r²SCAN single point with independent-particle optics (9 atoms, 324 k-points, 152 bands, k·p interpolation between the k-points): 3.2 min on 4 vCPUs (AMD EPYC)."]}}